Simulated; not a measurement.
{"material": "amorphous TiO₂", "defect": "Ba in place of Ti", "method": "These results are calculated by density functional theory, in the hybrid HSE06 unless a key names another functional. The film is modelled by 6 periodic cells, with no surface, which were chosen from 8 for a low energy and a wide gap. First the learned potential PET-MAD-S 1.6 quenched them from the melt at about 50 K/ps, with springs to keep hot anions from pairing. r²SCAN then aged each by keeping whichever of over 100 local disturbances lowered it, and r²SCAN+rVV10 relaxed it to zero stress. Plain r²SCAN then relaxed its atoms once more. Each site is a random Ti atom of a cell. The film only relaxes about the defect, and isn't melted or annealed with it, so an impurity that was there during growth may be bonded otherwise. Our plane-wave PAW DFT code relaxed each charge at fixed volume and spin, first in r²SCAN (500 eV) from distorted starts and from the neighbouring charges' structures, and then in HSE06 (450 eV) from the best of those, at Γ. Spin–orbit coupling and zero-point motion are left out. Charged cells have Kumagai and Oba's correction, and vertical levels that of Gake et al., both in our own code, with the film's dielectric constants from perturbation theory in r²SCAN, at Γ in one to three of its cells.", "known_error": "In our tests, mostly on vacancies, H and main-group guests in oxides and nitrides, a site's thermodynamic level in HSE06 moved by 0.05 eV in VASP at the same structures (root mean square), by 0.2 in a cell four times as large, and by 0.2 with 60% more starts, which moved a mean of six sites by 0.1. Most hardly moved, and a few by 1 eV or more. Those starts moved HSE06's vertical levels by 0.4 eV, and formation energies in both HSE06 and r²SCAN by 0.2, apart from two sites in Si₃N₄. Where we compared them, HSE06's gaps of such cells lay from about 1.5 eV under measured ones (SiO₂ and AlN) to about 1 over (Nb₂O₅), so whether a level near an edge is in a real film's gap isn't settled.", "check_against_measurements": "In HSE06, eleven vertical levels in amorphous oxides were 0.9 eV from measured absorption, photoemission and detrapping energies (root mean square), which misses our bar of 0.6, though an absorption also has the attraction that these leave out. The error in a change was 1.2 eV, against 2.1 for predicting none. HSE06's thermodynamic levels in two silicate glasses failed against redox potentials in melts: under 80% of pairs were in order, and changes were worse than predicting none. A melt compensates each charge and these cells don't, and the errors follow the defect's charge, by about 1 eV for each unit.", "definitions": "A level is the Fermi level at which two relaxed charges are equal in energy, whatever barrier lies between them. A vertical level keeps the atoms of its first charge, and has no attraction between electron and hole. Each method's edges are its own highest filled and lowest empty levels of the same cell with nothing added. They can be tail states, and they and the film's own traps can lie on the miscoordinated atoms that a fast quench leaves. U is the level at which a charge gains an electron less that at which it loses one. It is given only at sites where every carrier is on or beside the defect, and the spin on the Ba changes in both steps with no bond between anions made or broken, so its mean needn't be the difference of the mean levels. A carrier counts as spread if under about half of it lies in a sphere of 15 atoms' volume. So small a cell can't hold a shallow, hydrogen-like state. A state with no unpaired electron is spin-restricted. Each method has its own state of each charge, which is the lowest that it found, except that one with a spread carrier has to be 0.7 eV lower to count, and one with a carrier trapped elsewhere 0.5 eV. Charges that weren't tried can be lower, as the film itself can trap further carriers. A bond is any contact within 0.45 Å of the covalent radii's sum that no third atom bridges at over 80°. Formation energies have the Fermi level at the method's own valence edge, and exchange atoms with bcc Ba and ω-Ti. They leave out what the glass itself gained, where undoing the defect shows a gain. If the Ba held all the change, its formal valence would be the charge plus 4.", "charges_tried": ["0", "−1", "−2"], "sites": 6, "levels": [{"charges": "0/−1", "above_valence_edge_in_hse06_ev": {"mean": 2.59, "standard_deviation": 0.17, "sites": 6}, "below_conduction_edge_in_hse06_ev": {"mean": 1.65, "standard_deviation": 0.19, "sites": 6}, "above_valence_edge_by_site_in_hse06_ev": [2.36, 2.47, 2.54, 2.83, 2.74, 2.58], "above_valence_edge_in_r2scan_ev": {"mean": 1.65, "standard_deviation": 0.23, "sites": 6}, "notes_on_hse06": ["At all 6 sites the spin changes on the atoms beside the Ba, and hardly on the Ba itself."]}, {"charges": "−1/−2", "above_valence_edge_in_hse06_ev": {"mean": 1.2, "standard_deviation": 0.19, "sites": 6}, "below_conduction_edge_in_hse06_ev": {"mean": 3.04, "standard_deviation": 0.19, "sites": 6}, "above_valence_edge_by_site_in_hse06_ev": [1.13, 1.43, 1.11, 1.38, 0.92, 1.25], "above_valence_edge_in_r2scan_ev": {"mean": 0.51, "standard_deviation": 0.18, "sites": 6}, "notes_on_hse06": ["At all 6 sites the spin changes on the atoms beside the Ba, and hardly on the Ba itself."]}, {"charges": "0/−2", "above_valence_edge_in_hse06_ev": {"mean": 1.89, "standard_deviation": 0.12, "sites": 6}, "below_conduction_edge_in_hse06_ev": {"mean": 2.35, "standard_deviation": 0.14, "sites": 6}, "above_valence_edge_by_site_in_hse06_ev": [1.75, 1.95, 1.82, 2.1, 1.83, 1.91], "above_valence_edge_in_r2scan_ev": {"mean": 1.08, "standard_deviation": 0.14, "sites": 6}}], "vertical_levels": [{"from_charge": "−1", "to_charge": "−2", "above_valence_edge_in_hse06_ev": {"mean": 2.86, "standard_deviation": 0.23, "sites": 6}, "below_conduction_edge_in_hse06_ev": {"mean": 1.38, "standard_deviation": 0.22, "sites": 6}, "above_valence_edge_by_site_in_hse06_ev": [2.71, 3.18, 2.77, 3.12, 2.66, 2.73]}, {"from_charge": "−2", "to_charge": "−1", "above_valence_edge_in_hse06_ev": {"mean": 0.09, "standard_deviation": 0.04, "sites": 3}, "below_conduction_edge_in_hse06_ev": {"mean": 4.15, "standard_deviation": 0.07, "sites": 3}, "above_valence_edge_by_site_in_hse06_ev": [0.04, 0.12, null, null, null, 0.1], "notes_on_hse06": ["At 3 of the 6 sites there is no value, as a carrier lay away from the defect, the orbital nearest the gap wasn't the defect's, the changed state wasn't found on it, or a calculation failed. The mean leaves such sites out."]}], "states_in_hse06": [{"charge": "0", "sites_by_where_its_carriers_lie": {"on or beside the defect": 6}, "sites_where_it_is_the_lowest_of_the_charges_tried_somewhere_in_the_gap": 6, "sites_by_unpaired_electrons": {"0": 6}, "sites_with_a_new_bond_between_anions": {"O–O": 6}, "bonds_of_the_added_Ba": {"O": {"mean_number": 9.2, "mean_length_angstrom": 2.74}}, "formation_energy_in_r2scan_ev": {"mean": 4.65, "standard_deviation": 0.67, "sites": 6}}, {"charge": "−1", "sites_by_where_its_carriers_lie": {"on or beside the defect": 6}, "sites_where_it_is_the_lowest_of_the_charges_tried_somewhere_in_the_gap": 0, "sites_by_unpaired_electrons": {"1": 6}, "sites_by_element_with_most_spin": {"O": 6}, "spin_on_the_added_Ba_where_the_state_has_unpaired_electrons": {"mean": 0.01, "standard_deviation": 0.01, "sites": 6}, "bonds_of_the_added_Ba": {"O": {"mean_number": 9.2, "mean_length_angstrom": 2.72}}, "formation_energy_in_r2scan_ev": {"mean": 6.31, "standard_deviation": 0.76, "sites": 6}}, {"charge": "−2", "sites_where_it_is_the_lowest_of_the_charges_tried_somewhere_in_the_gap": 6, "sites_by_unpaired_electrons": {"0": 6}, "bonds_of_the_added_Ba": {"O": {"mean_number": 9.0, "mean_length_angstrom": 2.71}}, "formation_energy_in_r2scan_ev": {"mean": 6.82, "standard_deviation": 0.69, "sites": 6}}], "film": {"cells": 6, "atoms_in_a_cell": {"O": 72, "Ti": 36}, "atoms_of_all_its_cells_by_number_of_bonds_in_r2scan": {"O": {"2": 92, "3": 292, "4": 48}, "Ti": {"4": 3, "5": 57, "6": 137, "7": 19}}, "density_in_r2scan_rvv10_g_per_cm3": 3.85, "static_dielectric_constant_in_r2scan": 33.0, "electronic_dielectric_constant_in_r2scan": 5.6, "gap_in_hse06_ev": 4.24, "gap_in_r2scan_ev": 2.98, "cells_found_to_trap_one_hole_stably_with_nothing_added_in_hse06": "6 of 6", "level_of_that_hole_above_valence_edge_in_hse06_ev": {"mean": 1.12, "standard_deviation": 0.08, "sites": 6}, "cells_found_to_trap_one_electron_stably_with_nothing_added_in_hse06": "6 of 6", "level_of_that_electron_above_valence_edge_in_hse06_ev": {"mean": 3.54, "standard_deviation": 0.08, "sites": 6}}, "run_times": ["a batch of r²SCAN relaxations in our DFT code, 120 runs (108 atoms): 12 to 792 s each on 16 vCPUs (AMD EPYC, Intel Xeon).", "a batch of HSE06 relaxations in our DFT code, 47 runs (108 atoms): 41 to 1,108 s each on 16 vCPUs (AMD EPYC).", "a batch of HSE06 single points in our DFT code, 6 runs (108 atoms): 38 to 220 s each on 16 vCPUs (AMD EPYC)."]}